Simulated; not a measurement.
{"formula": "ScHfAs2", "space_group": "I4_1/amd", "property": "optical response and colour of a metal", "method": {"name": "r²SCAN", "program": "dft", "known_error": "In our tests on 21 metals, its reflectance near 633 nm missed the measured one by 4 percentage points in the median, but by 19 to 28 in copper, TiN and AuAl₂, and in an earlier test by 38 in VN."}, "notes": ["The spectrum is that of independent particles, without local fields or spin–orbit coupling. The free electrons' damping isn't calculated, but taken as 0.1 eV. The transitions between bands are smeared by 0.1 eV, and their lifetimes, which would smooth peaks and dips, are left out.", "A reflectance is a flat surface's at normal incidence, and the colour is that of its mirror reflection in daylight. They and ε are means over polarisations. The film is free-standing and has that mean ε, and the sunlight is AM1.5G. The sphere is far smaller than the wavelength, and a value for a range is a mean over photon energy. The dip is the lowest clear local minimum from 390 to 750 nm, and its place is only rough.", "The lowest plasmon is taken as the first energy at which ε₁ rises through zero with an ε₂ under 2, or under 5 if that zero is sharp. The strongest peak of energy loss can lie far higher. Over 8 eV ε₁ often grazes zero, so the plasmon can be many eV wide, and another zero could have counted. Its energy hasn't been tested against measurement."], "values": {"unscreened_plasma_energy_of_free_electrons_eV": 4.92, "least_unscreened_plasma_energy_over_polarisations_eV": 4.31, "polarisation_of_plasmon_and_onset": "across c", "lowest_plasmon_eV": 18.59, "interband_onset_eV": null, "reflectance_percent": {"450 nm": 38, "550 nm": 36, "633 nm": 33, "650 nm": 32}, "permittivity_at_633_nm": {"ε1": 6.5, "ε2": 8.4}, "dip_in_reflectance": {"wavelength_nm": 730, "reflectance_percent": 31}, "interband_ε2": {"0.5 eV": 25, "0.75 eV": 9.1, "1 eV": 6.8, "1.25 eV": 6.4, "1.5 eV": 6.6, "2 eV": 8.3, "3 eV": 11, "5 eV": 11}, "colour_CIELAB": {"L*": 66, "a*": -1, "b*": -3, "C*": 3}, "sunlight_absorbed_by_an_opaque_piece_percent": 53, "daylight_through_a_10_nm_film_percent": 41, "width_of_hyperbolic_range_eV": 0.0, "absorption_of_a_small_sphere_in_water_um2_per_um3": {"400 to 700 nm": 12, "700 to 1350 nm": 13}, "mean_interband_ε2_from_800_to_2500_nm": 8.9}, "structure": {"origin_choice": 2, "cell": {"a": 5.418, "c": 10.882}, "sites": [["Sc", "4a", 0, 0.75, 0.125], ["Hf", "4b", 0, 0.25, 0.375], ["As", "8e", 0, 0.25, 0.1252]], "relaxed_in": "r²SCAN", "starting_structure": "a calculated one from the Alexandria database"}, "ground_state": {"method": "r²SCAN", "program": "dft", "energy_above_hull_meV_per_atom": 14, "magnetic_order": "none"}, "notes_on_the_results": {"notes": ["The free electrons' plasma energy is 4.92 eV (5.2 across c and 4.3 along c). The plasmon is given for light polarised across c, where the crystal conducts best. That polarisation's ε₁ first rises through zero at 1.42 eV, but with an ε₂ of 7.1 that is too damped to count as a plasmon. The lowest zero that is sharp, or has little loss, is the plasmon at 18.59 eV.", "Up to 8 eV, the mean ε₂ of the transitions between bands has a local peak of 13 at 3.7 eV. For light polarised across c, the ε₂ of the transitions between bands is already over 1 at 0.3 eV, the lowest energy that is looked at, so no onset is given. A clear window, in which it stays under 1 just above the plasmon, is looked for only where the plasmon lies under 5 eV.", "Between 0.5 and 5 eV, a small sphere of it in water absorbs with its most prominent peak at 1.31 eV, where its cross-section for each volume is 18 μm² per μm³ and ε is −2.3 + 7.2i for the polarisation that absorbs most. By 5 eV that cross-section has risen further, to 41. The sphere's plasmon needs ε₁ near −3.5 and a small ε₂.", "From 5.16 eV to 5.29 eV, ε₁ is negative for one polarisation and positive for another. But to count as hyperbolic it has to be larger in size than ε₂ in both, and no such range is 0.05 eV wide. Within that stretch it comes nearest at 5.18 eV, where ε is 0.29 + 11i across c and −0.28 + 12i along c."]}, "run_times": {"this_property": ["r²SCAN single point with independent-particle optics (8 atoms, 392 k-points, 196-point k-mesh for the optics, 137 bands, k·p interpolation between the k-points): 51 s on 4 vCPUs (AMD EPYC)."]}}